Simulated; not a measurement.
{"formula": "InGaThBr6", "space_group": "P-31c", "property": "Bader charges", "method": {"name": "r²SCAN+rVV10, with Bader's analysis of the density", "program": "our DFT code", "known_error": "In our tests on over 100 crystals, our DFT code's and VASP's mean charges of an element differed by 0.01 e in the median, and by about 0.3 e at most, in perchlorates, where our DFT code's match a calculation with all the electrons."}, "notes": ["A Bader charge is not an oxidation state: in a salt it's usually smaller, and in an alloy it also counts how the atoms share the space.", "Our own script averages the atoms' charges, and gives any maximum of the density on a bond between two like atoms of a non-metal or metalloid to those atoms.", "The values leave out spin–orbit coupling.", "The remaining notes are on the crystal's structure and ground state.", "The gap of a halide in r²SCAN+rVV10 is typically 25 to 35% too narrow, by our tests.", "With spin–orbit coupling a gap in r²SCAN+rVV10 is usually too narrow, so it needn't be nearer the real one than the gap without."], "values": {"mean_charges_e": {"In": 0.78, "Ga": 0.69, "Th": 2.44, "Br": -0.65}, "mean_basin_volumes_Å3": {"In": 31.9, "Ga": 23.7, "Th": 21.5, "Br": 41.9}}, "structure": {"cell": {"a": 7.721, "c": 13.042}, "sites": [["In", "2b", 0, 0, 0], ["Ga", "2c", "1/3", "2/3", 0.25], ["Th", "2d", "2/3", "1/3", 0.25], ["Br", "12i", 0.0216, 0.3719, 0.6263]], "relaxed_in": "r²SCAN+rVV10", "starting_structure": "a calculated one from the Alexandria database"}, "ground_state": {"method": "r²SCAN+rVV10", "program": "our DFT code", "energy_above_hull_meV_per_atom": 84, "magnetic_order": "none"}, "notes_on_the_results": {"notes": ["The basins leave out 2% of the cell, where the density is under 0.001 electrons per bohr³."]}, "run_times": {"this_property": ["Our DFT code, r²SCAN+rVV10 single point with Bader charges (18 atoms, 75 k-points): 32 s on 16 vCPUs (Intel Xeon)."]}}